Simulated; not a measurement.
{"formula": "Ti8Ga2C3N3", "space_group": "P-3m1", "property": "electric field gradients and quadrupole couplings", "method": {"name": "r²SCAN", "program": "dft", "known_error": "In our tests on 74 crystals, 83 quadrupole couplings of various elements lay typically 10% from the measured ones, and within 25% four times in five, though small ones can be far off."}, "notes": ["The gradients are for atoms at rest. Vzz is the tensor's principal value of largest size. A coupling is the size of eQVzz/h, for the isotope's tabulated quadrupole moment Q (Stone, IAEA, INDC(NDS)-0833, 2021). A site's number counts its element's sites in the structure's order."], "caution": "Some of these results are doubtful; see the notes after them.", "values": {"sites": {"Ti1": {"Vzz_1e21_V_per_m2": 3.0, "asymmetry": 0.0, "isotope": "49Ti", "quadrupole_coupling_size_MHz": 17.9, "highest_NQR_line_MHz": 3.84}, "Ti2": {"Vzz_1e21_V_per_m2": 0.87, "asymmetry": 0.0, "isotope": "49Ti", "quadrupole_coupling_size_MHz": 5.21, "highest_NQR_line_MHz": 1.12}, "Ti3": {"Vzz_1e21_V_per_m2": 0.09, "asymmetry": 0.0, "isotope": "49Ti", "quadrupole_coupling_size_MHz": 0.534, "highest_NQR_line_MHz": 0.114}, "Ti4": {"Vzz_1e21_V_per_m2": -0.05, "asymmetry": 0.0, "isotope": "49Ti", "quadrupole_coupling_size_MHz": 0.272, "highest_NQR_line_MHz": 0.058}, "Ga": {"Vzz_1e21_V_per_m2": -14.9, "asymmetry": 0.0, "Vzz_axis": "along c", "isotope": "69Ga", "quadrupole_coupling_size_MHz": 61.6, "highest_NQR_line_MHz": 30.8}, "C1": {"Vzz_1e21_V_per_m2": 0.53, "asymmetry": 0.0}, "C2": {"Vzz_1e21_V_per_m2": 0.53, "asymmetry": 0.0}, "N1": {"Vzz_1e21_V_per_m2": -0.52, "asymmetry": 0.0, "isotope": "14N", "quadrupole_coupling_size_MHz": 0.259, "highest_NQR_line_MHz": 0.194}, "N2": {"Vzz_1e21_V_per_m2": -0.03}}}, "structure": {"cell": {"a": 3.042, "c": 23.049}, "sites": [["Ti", "2c", 0, 0, 0.1571], ["Ti", "2c", 0, 0, 0.3463], ["Ti", "2d", "1/3", "2/3", 0.0523], ["Ti", "2d", "1/3", "2/3", 0.4463], ["Ga", "2d", "1/3", "2/3", 0.2526], ["C", "1a", 0, 0, 0], ["C", "2d", "1/3", "2/3", 0.8891], ["N", "1b", 0, 0, 0.5], ["N", "2d", "1/3", "2/3", 0.6057]], "relaxed_in": "r²SCAN", "starting_structure": "a calculated one from the Open Quantum Materials Database"}, "ground_state": {"method": "r²SCAN", "program": "dft", "energy_above_hull_meV_per_atom": 15, "magnetic_order": "none"}, "notes_on_the_results": {"notes": ["By Löwdin's projections, Ga's p orbital along the axis of Vzz holds 1.08 electrons, and the two across it 0.66 each on average. These counts move charge from anions to cations, so they compare only between sites with like neighbours, and to about 0.03 electron. In our tests such counts followed large changes of a gradient, but not always those of about 10%.", "At Ti1, Ti2, Ti3, Ti4, C1, C2, N1 and N2, a coarser mesh of k-points may change the gradient by up to a quarter, or by 0.04 × 10²¹ V/m² where it is small.", "At N2 the asymmetry comes out as 0.00, and 14N's coupling and highest NQR line as 0.015 and 0.011 MHz. Only Vzz is given as a value, and it shows only that the gradient is near zero, since in a metal so small a one may be mostly the k-mesh's noise."]}, "run_times": {"this_property": ["r²SCAN single point with electric field gradients, 2 runs (16 atoms): 12 s (576 k-points) and 16 s (1,089 k-points) on 16 vCPUs (AMD EPYC).", "r²SCAN single point (16 atoms, 576 k-points): 13 s on 16 vCPUs (AMD EPYC).", "Together these used 11 vCPU-minutes."]}}